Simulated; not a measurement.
{"formula": "AgPdSn2F11", "space_group": "C2/m", "property": "band gap and magnetic moments under pressure", "method": {"name": "r²SCAN, from cells of slightly less and more volume with the shape and atoms relaxed, at 0 K", "program": "dft", "known_error": "In our tests of r²SCAN on nine mostly stiff crystals without moments, the gap's dE/d ln V was on average 1.0 eV from the measured one and its dE/dP 7 meV per GPa, though a soft crystal's error per GPa can be many times that, and those tests say nothing of a magnet's slopes."}, "notes": ["The slopes leave out spin–orbit coupling, which can change them.", "The remaining notes are on the crystal's structure and ground state.", "r²SCAN can choose the wrong magnetic order, or give one to a crystal that really has none."], "caution": "Some of these results are doubtful; see the notes after them.", "values": {"gap_slope_with_pressure_meV_per_GPa": null, "gap_slope_with_log_volume_eV": null, "least_direct_gap_slope_with_log_volume_eV": null, "log_moment_slope_with_log_volume": null, "hydrostatic_bulk_modulus_GPa": null}, "structure": {"cell": {"a": 9.207, "b": 6.917, "c": 7.738, "beta": 114.21}, "sites": [["Ag", "2a", 0, 0, 0], ["Pd", "2c", 0, 0, 0.5], ["Sn", "4i", 0.491, 0, 0.7629], ["F", "2d", 0, 0.5, 0.5], ["F", "4g", 0, 0.336, 0], ["F", "4i", 0.2587, 0, 0.666], ["F", "4i", 0.2802, 0, 0.1246], ["F", "8j", 0.0234, 0.215, 0.3084]], "relaxed_in": "r²SCAN", "starting_structure": "a calculated one from the Open Quantum Materials Database"}, "ground_state": {"method": "r²SCAN", "program": "dft", "energy_above_hull_meV_per_atom": 23, "band_gap_eV": 0.87, "band_gap_with_spin_orbit_eV": 0.82, "magnetic_order": "antiferromagnetic"}, "notes_on_the_results": {"notes": ["Under pressure the structure rearranges, with atoms moving by up to 0.13 Å, so the numbers that follow may be far off, and don't count as results. With 2% less and more volume (steps of 0.02 in ln V), and the shape and atoms relaxed, in the same magnetic order, the pressure changes by +1.03 and −1.55 GPa, which is a bulk modulus of 64.3 GPa. Each 1% of volume changes a by 1.03%, b by 0.31% and c by 0.25%, and the angles too. The r²SCAN gap changes by +48 meV when squeezed and by −47 meV when stretched, so dE/d ln V is −2.38 eV and dE/dP is 37.1 meV per GPa. The least direct gap changes by +66 meV when squeezed and by −62 meV when stretched, so its dE/d ln V is −3.20 eV and its dE/dP is 49.7 meV per GPa. The integral of the spin density's size, which is 0.13 μB per atom, changes by +0.18% when squeezed and by −0.01% when stretched, so d ln m/d ln V is −0.05.", "Its elastic constants didn't settle whether the structure is mechanically stable, and these results are for it with its symmetry kept.", "The remaining notes are on the crystal's structure and ground state.", "Without a U, the gap in r²SCAN of a compound with moments on an open d shell can be several times too narrow."]}, "run_times": {"this_property": ["r²SCAN relaxation in a fixed cell, 9 runs (30 atoms, 96 k-points, spin-polarised): from 85 s (4 steps) to 2.2 min (5 steps) on 16 vCPUs (AMD EPYC), summing to 17 min.", "r²SCAN single point with band energies, 3 runs (30 atoms, 96 k-points, spin-polarised): from 39 s (bands at 30 k-points) to 45 s (bands at 44 k-points) on 16 vCPUs (AMD EPYC), summing to 2.1 min.", "Together these used 5.1 vCPU-hours."]}}